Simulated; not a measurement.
{"formula": "Ca2MgRhO6", "space_group": "P2_1/c", "property": "band gap and magnetic moments under pressure", "method": {"name": "r²SCAN, from cells of slightly less and more volume with the shape and atoms relaxed, at 0 K", "program": "dft", "known_error": "In our tests of r²SCAN on nine mostly stiff crystals without moments, the gap's dE/d ln V was on average 1.0 eV from the measured one and its dE/dP 7 meV per GPa, though a soft crystal's error per GPa can be many times that, and those tests say nothing of a magnet's slopes."}, "notes": ["The remaining notes are on the crystal's structure and ground state.", "r²SCAN can choose the wrong magnetic order, or give one to a crystal that really has none."], "caution": "The crystal's structure or ground state is in some doubt; see the notes after the results.", "values": {"gap_slope_with_pressure_meV_per_GPa": -8.6, "gap_slope_with_log_volume_eV": 1.24, "least_direct_gap_slope_with_log_volume_eV": 1.24, "log_moment_slope_with_log_volume": 0.21, "hydrostatic_bulk_modulus_GPa": 145}, "structure": {"cell": {"a": 5.367, "b": 5.535, "c": 9.337, "beta": 124.97}, "sites": [["Ca", "4e", 0.2618, 0.0562, 0.7487], ["Mg", "2a", 0, 0, 0], ["Rh", "2d", 0.5, 0, 0.5], ["O", "4e", 0.1692, 0.0252, 0.258], ["O", "4e", 0.2551, 0.6958, 0.0445], ["O", "4e", 0.3562, 0.2135, 0.0484]], "relaxed_in": "r²SCAN", "starting_structure": "a calculated one from the Alexandria database"}, "ground_state": {"method": "r²SCAN", "program": "dft", "energy_above_hull_meV_per_atom": 23, "band_gap_eV": 0.35, "magnetic_order": "antiferromagnetic"}, "notes_on_the_results": {"notes": ["With 1% less and more volume (steps of 0.01 in ln V), and the shape and atoms relaxed, in the same magnetic order, the pressure changes by +1.48 and −1.41 GPa, which is a bulk modulus of 145 GPa. Each 1% of volume changes a by 0.33%, b by 0.34% and c by 0.32%, and the angles too.", "The r²SCAN gap changes by −13 meV when squeezed and by +12 meV when stretched, so dE/d ln V is 1.24 eV and dE/dP is −8.6 meV per GPa.", "The gap stays direct, so the least direct gap has nearly the same slope.", "The integral of the spin density's size, which is 0.28 μB per atom, changes by −0.21% when squeezed and by +0.20% when stretched, so d ln m/d ln V is 0.21.", "The remaining notes are on the crystal's structure and ground state.", "Without a U, the gap in r²SCAN of a compound with moments on an open d shell can be several times too narrow.", "The ground state leaves out spin–orbit coupling, which is strong on Rh, and can change or remove the moments, and with them the order and any gap."]}, "run_times": {"this_property": ["r²SCAN relaxation in a fixed cell, 9 runs (40 atoms, 90 k-points, spin-polarised): from 62 s (1 step) to 3.1 min (4 steps) on 16 vCPUs (AMD EPYC), summing to 17 min.", "r²SCAN single point with band energies, 3 runs (40 atoms, 90 k-points, bands at 45 k-points, spin-polarised): 56 to 81 s each on 16 vCPUs (AMD EPYC), summing to 3.5 min.", "Together these used 5.4 vCPU-hours."]}}